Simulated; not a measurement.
{"formula": "NbMn4Pt", "space_group": "F-43m", "property": "optical response and colour of a metal", "method": {"name": "r²SCAN", "program": "dft", "known_error": "In our tests on 21 metals, its reflectance near 633 nm missed the measured one by 4 percentage points in the median, but by 19 to 28 in copper, TiN and AuAl₂, and in an earlier test by 38 in VN."}, "notes": ["The spectrum is that of independent particles, without local fields or spin–orbit coupling. The free electrons' damping isn't calculated, but taken as 0.1 eV. The transitions between bands are smeared by 0.1 eV, and their lifetimes, which would smooth peaks and dips, are left out.", "A reflectance is a flat surface's at normal incidence, and the colour is that of its mirror reflection in daylight. They and ε are means over polarisations. The film is free-standing and has that mean ε, and the sunlight is AM1.5G. The sphere is far smaller than the wavelength, and a value for a range is a mean over photon energy.", "These are the figures of the magnetic order that is given, and can change much with that order. The plasma energy and colour can be far off if the moments are false. Its magnetic order, with its orbitals, has less symmetry than the structure, and so adds to any difference between polarisations. Domains, or warmth, would average that part out.", "The lowest plasmon is taken as the first energy at which ε₁ rises through zero with an ε₂ under 2, or under 5 if that zero is sharp. The strongest peak of energy loss can lie far higher. Over 8 eV ε₁ often grazes zero, so the plasmon can be many eV wide, and another zero could have counted. Its energy hasn't been tested against measurement.", "The remaining notes are on the crystal's structure and ground state.", "r²SCAN can give a metal moments that are too large, or that the real one lacks, and can choose the wrong order."], "caution": "The crystal's structure or ground state is in some doubt; see the notes after the results.", "structure": {"cell": {"a": 6.938}, "sites": [["Nb", "4a", 0, 0, 0], ["Mn", "16e", 0.6236, 0.6236, 0.6236], ["Pt", "4c", 0.25, 0.25, 0.25]], "relaxed_in": "r²SCAN", "starting_structure": "a calculated one from the Alexandria database"}, "values": {"unscreened_plasma_energy_of_free_electrons_eV": 2.2, "polarisation_of_plasmon_and_onset": "in the direction in which the crystal conducts best", "lowest_plasmon_eV": 10.91, "interband_onset_eV": null, "reflectance_percent": {"450 nm": 55, "550 nm": 60, "633 nm": 62, "650 nm": 62}, "permittivity_at_633_nm": {"ε1": -0.25, "ε2": 34}, "interband_ε2": {"0.5 eV": 60, "0.75 eV": 47, "1 eV": 51, "1.25 eV": 45, "1.5 eV": 38, "2 eV": 33, "3 eV": 21, "5 eV": 11}, "plasmonic_quality_−ε1/ε2_at_633_nm": 0.01, "colour_CIELAB": {"L*": 82, "a*": 1, "b*": 4, "C*": 4}, "sunlight_absorbed_by_an_opaque_piece_percent": 39, "daylight_through_a_10_nm_film_percent": 15, "width_of_hyperbolic_range_eV": null, "absorption_of_a_small_sphere_in_water_um2_per_um3": {"400 to 700 nm": 11, "700 to 1350 nm": 3.2}, "mean_interband_ε2_from_800_to_2500_nm": 47}, "ground_state": {"method": "r²SCAN", "program": "dft", "energy_above_hull_meV_per_atom": 201, "magnetic_order": "antiferromagnetic"}, "notes_on_the_results": {"notes": ["The free electrons' plasma energy is 2.20 eV (2.3 at 34° from b, 2.3 at 34° from a and 2.0 along c). The plasmon is given for light polarised in the direction in which the crystal conducts best. That polarisation's ε₁ first rises through zero at 0.37 eV, but with an ε₂ of 92 that is too damped to count as a plasmon. The lowest zero that is sharp, or has little loss, is the plasmon at 10.91 eV.", "For light polarised in the direction in which the crystal conducts best, the ε₂ of the transitions between bands is already over 1 at 0.3 eV, the lowest energy that is looked at, so no onset is given. A clear window, in which it stays under 1 just above the plasmon, is looked for only where the plasmon lies under 5 eV.", "At 633 nm, by axis, ε is −0.89 + 35i along b, −0.89 + 35i along a and 1.0 + 31i along c. Depending on the polarisation, the reflectance runs from 60 to 63%, a contrast of 3 points.", "The absorption of a small sphere of it in water has no strong, clear peak between 0.5 and 5 eV, but rises to 50 μm² per μm³ by 5 eV. The sphere's plasmon needs ε₁ near −3.5 and a small ε₂.", "From 2.26 eV to 2.78 eV, ε₁ is negative for one polarisation and positive for another, and that is the widest of several such stretches. But to count as hyperbolic it has to be larger in size than ε₂ in both, and no such range is 0.05 eV wide. Within that stretch it comes nearest at 2.44 eV, where ε is −4.6 + 23i along b and 3.0 + 24i along c.", "The order of its spins splits polarisations that the structure makes alike, so its contrast between polarisations and any hyperbolic range may owe something to that order, and aren't given as values.", "The remaining notes are on the crystal's structure and ground state.", "In its magnetic order, a distortion strains the crystal by up to 0.9% and shifts atoms by up to 0.04 Å, which is averaged out in the structure that is given."]}, "run_times": {"this_property": ["r²SCAN single point with independent-particle optics (12 atoms, 490 k-points, 245-point k-mesh for the optics, 205 bands, k·p interpolation between the k-points, spin-polarised): 85 s on 16 vCPUs (AMD EPYC)."]}}